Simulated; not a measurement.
{"formula": "Nb2F13", "space_group": "P-1", "property": "refractive index and optical absorption", "method": {"name": "r²SCAN+rVV10 by independent particles, moved to HSE06's gap, without excitons, local fields, phonons or spin–orbit coupling", "program": "dft", "known_error": "We have no test on magnets, and in our tests on 54 other crystals with direct gaps over 1.2 eV, it missed the refractive index measured below the gap by 3% on average."}, "notes": ["The onsets share the error of HSE06's gap. We have no test on such magnets, and in our tests on 44 magnetic insulators of 3d metals HSE06 missed the measured gap by 0.7 eV on average.", "Coordinates of k are in the reciprocal axes of the conventional cell.", "The remaining notes are on the crystal's structure and ground state.", "Where the moments lie on non-metals, the gap in r²SCAN+rVV10 can be far narrower than a hybrid functional's.", "r²SCAN+rVV10 can choose the wrong magnetic order, or give one to a crystal that really has none."], "caution": "Some of these results are doubtful; see the notes after them.", "values": {"refractive_index_at_long_wavelengths": 1.66, "electronic_permittivity": 2.75, "refractive_index_at_589_nm": 1.71, "refractive_index_at_589_nm_by_polarisation": {"at 31° from a": 1.56, "at 50° from b": 1.63, "at 31° from c": 1.92}, "birefringence_at_long_wavelengths": 0.257, "birefringence_at_589_nm": 0.359, "abbe_number": 14, "onset_of_direct_absorption_at_1_per_μm_eV": 3.06, "onset_above_band_gap_eV": 0.02, "onset_of_direct_absorption_at_10_per_μm_eV": 3.79, "direct_absorption_at_589_nm_per_μm": 0, "efficiency_of_an_ideal_solar_cell_0.5_μm_thick_by_direct_absorption_percent": 1.0}, "structure": {"cell": {"a": 5.034, "b": 6.056, "c": 7.068, "alpha": 71.86, "beta": 86.47, "gamma": 79.97}, "sites": [["Nb", "2i", 0.1687, 0.8691, 0.3295], ["F", "1a", 0, 0, 0], ["F", "2i", 0.0395, 0.6239, 0.2887], ["F", "2i", 0.0642, 0.1981, 0.1793], ["F", "2i", 0.1904, 0.0852, 0.5212], ["F", "2i", 0.3445, 0.6729, 0.5556], ["F", "2i", 0.3798, 0.568, 0.9552], ["F", "2i", 0.4896, 0.8694, 0.1917]], "relaxed_in": "r²SCAN+rVV10", "starting_structure": "a calculated one from the Alexandria database"}, "ground_state": {"method": "r²SCAN+rVV10", "program": "dft", "energy_above_hull_meV_per_atom": 81, "magnetic_order": "ferromagnetic", "kind_of_order_is_decided_in_this_method": false}, "notes_on_the_results": {"notes": ["Every transition is moved up by 1.82 eV, which makes the least direct gap 3.06 eV, as in HSE06. That is also its band gap, to within 0.02 eV.", "The transition across r²SCAN+rVV10's least direct gap, at the zone-boundary point k = (0, 0.5, 0.5), is forbidden or nearly so: its Kane energy 2|p|²/m is under 0.01 eV. No transition at that point up to 3.0 eV higher has a mean Kane energy of 1 eV.", "Some polarisation reaches 1 per μm at 3.06 eV, but from 3.17 to 3.76 eV none does, and only at 7.42 eV do they all. The first polarisation lies at 32° from c and the last at 46° from c, 50° apart. In between, the strongest absorption falls back to 0.00 per μm, at 3.31 eV.", "Up to 10 eV, the mean ε₂, smoothed by 0.1 eV, has peaks of 5.9 at 3.9 eV and 3.4 at 9.0 eV.", "Sunlight (AM1.5G) offers 1.6 mA/cm² above the band gap of 3.04 eV, of which a film 500 nm thick on a mirror, with no reflection at its front, absorbs 0.4. With only the radiative loss of a perfect absorber with that gap, a film's efficiency would be 1.0%. That is as uncertain as the absorption near the edge.", "The shift exceeds the gap that it corrects, so the strength of the absorption near the edge is uncertain. Where that absorption is strong, the index is uncertain too, even at long wavelengths. In a magnet one shift for all transitions is crude, and those within an ion's own shell, which colour many such crystals, are missing. Local fields would lower the index and the absorption most for light polarised perpendicular to its chains.", "A weaker band lies below the main absorption, and the onset at 1 per μm may be either's.", "The remaining notes are on the crystal's structure and ground state.", "The magnetic order is undecided, since the lowest states are too close to rank with confidence."]}, "run_times": {"this_property": ["HSE06 single point with band energies (15 atoms, 45 k-points, bands at 8 k-points, spin-polarised): 35 s on 16 vCPUs (AMD EPYC).", "r²SCAN+rVV10 single point with independent-particle optics (15 atoms, 216 k-points, 114 bands, k·p interpolation between the k-points, spin-polarised): 60 s on 16 vCPUs (AMD EPYC).", "r²SCAN+rVV10 single point with independent-particle optics (15 atoms, 216 k-points, 1 k-point for the optics, 30 empty bands, spin-polarised): 92 s on 16 vCPUs (AMD EPYC).", "Together these used 50 vCPU-minutes."]}}